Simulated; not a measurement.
{"fragment": "CuCl", "formula": "CuCl", "face": "θ-CuAl₂(001)", "about": "Part of a network of reactions for the thermal atomic layer deposition of CuAl2 on itself. The slab was cut from the crystal at rev-vdW-DF2's lattice (a = 6.044, c = 4.870 Å), and is 7.1 Å thick, with its lowest 55% of atoms held and Al outermost. In rev-vdW-DF2 it had the lowest surface energy of 29 endings of 9 low-index faces that aren't polar, each in its smallest cell, at chemical potentials midway between those of the film's equilibria with its two neighbouring solids. In rev-vdW-DF2's tests of this slab with Cl, CO and an adatom, a finer k-mesh than the energies' moved an energy of adsorption by up to 0.07 eV (5.8%), a wider cell (where the site was the same) by 0.02 eV (1.8%), and more held layers by 0.10 eV (8.0%), where the percentages are of those energies' mean size. The film is taken to be this form of the crystal, though it may grow in another, or be amorphous.", "method": "Plane-wave PAW DFT. rev-vdW-DF2 made the structures and vibrations, from starts that learned potentials proposed, and r²SCAN+rVV10, optB88-vdW and RPBE are single points on those structures. optB88-vdW is close kin to rev-vdW-DF2, so their agreement shows little, and RPBE has no dispersion, so it binds large fragments too weakly. A star marks what is adsorbed. Each fragment is alone in its cell on a clean face, where a film that grows is crowded and rough. Energies are electronic, with no zero-point energy unless they say so. The slab is Al64Cu24, with its lowest 48 atoms held, in a cell of 1.46 nm² by 22.5 Å, with a dipole correction. Its k-mesh is 3×3 for structures and 3×3 for energies, which are extrapolated from a Gaussian smearing of 0.2 eV. Each energy had a search for lower electronic states. rev-vdW-DF2's also tested for a magnet, and the other methods have spin only where it found one. Free molecules and solids were relaxed in rev-vdW-DF2 too, in cells and meshes of their own, and each method has one cutoff for them and the slab. Atoms count as bonded within 1.22 times the sum of their covalent radii plus 0.1 Å, and hollows of different stacking aren't told apart. Wavenumbers are with the slab held still, so by the reduced mass the stretch of a bond to one of its atoms is too low, by up to about half where that atom is much the lighter.", "search": "The learned potential PET-MAD relaxed 40 starts, which were made by bringing the free molecule down onto the face, and as that could put its centre on the slab, 24 more that were docked. It then tried 16 changes to the lowest. Another learned potential relaxed 48 more starts. DFT relaxed 7 of the proposed structures.", "known_errors": ["Against 9 binding energies of H, O and small molecules on Ru, Rh and Ir, derived from measurements, the mean absolute error was 0.33 eV (29% of the mean size) in rev-vdW-DF2, 0.49 (43%) in r²SCAN+rVV10, 0.33 (29%) in optB88-vdW and 0.29 (25%) in RPBE. In rev-vdW-DF2, all of them were too strong. RPBE's error is mostly that of NH₃ and two alkanes, which it binds too weakly or not at all. In rev-vdW-DF2, 7 differences between them of over 0.2 eV (0.61 on average) were 25% off, and 100% had the right sign. So rev-vdW-DF2 missed our pass mark (0.2 eV and 25%, with differences under 50% off and 85% right in sign). Trends between faces are barely tested. No measured case had a halogen, a precursor or a large ligand, or was on Mo or a compound.", "In all 26 whole reactions that were checked against tabulated enthalpies (of metal halides, carbonyls and RuO₄), all four methods put the way from the gaseous precursor to the film too far uphill, by a mean 1.6 to 1.9 eV a molecule (47% to 57% of the mean size). Their spread doesn't show this error, and how it's shared among the steps is unknown.", "A random 75 early fragments were searched again, about three times as hard and from another seed. In rev-vdW-DF2 that found a state over 0.1 eV lower (3% of a mean formation energy) in 6 of them, by at most 0.8 eV. The larger ones among them had had about 50 to 65 starts on PET-MAD, where later ones have 112."], "first_starts_that_became_something_else_on_PET-MAD": {"Cu* + Cl*": 2}, "adsorption_energy_eV": {"reaction": "CuCl(g) → CuCl*", "rev-vdW-DF2": -3.32, "r²SCAN+rVV10": -3.65, "optB88-vdW": -3.34, "RPBE": -2.73, "range": "0.92 eV, 28% of their mean size (0.33 eV without RPBE)", "signs": "agree"}, "formation_energy_eV": {"reaction": "Cu(solid) + HCl(g) → CuCl* + 0.5 H2(g)", "rev-vdW-DF2": -1.24, "r²SCAN+rVV10": -1.18, "optB88-vdW": -1.32, "RPBE": -1.1, "range": "0.22 eV, 18% of their mean size (0.14 eV without RPBE)", "signs": "agree"}, "desorption": {"about": "Whole, by detailed balance with an ideal gas, assuming that every collision sticks with no barrier, on 15 sites a nm². It may react sooner. The adsorbate's atoms vibrate harmonically on a rigid slab, with imaginary modes and those under 50 cm⁻¹ raised to that, which understates the entropy of what is loosely bound.", "°C": [200, 300, 400], "rev-vdW-DF2_zero_point_change_on_adsorbing_eV": 0.03, "free_energy_of_adsorption_at_10_Pa_eV": {"rev-vdW-DF2": [-2.13, -1.89, -1.65], "r²SCAN+rVV10": [-2.45, -2.21, -1.97], "optB88-vdW": [-2.14, -1.9, -1.66], "RPBE": [-1.53, -1.29, -1.05]}, "log10_rate_constant_per_s": {"rev-vdW-DF2": [-18.7, -12.7, -8.5], "r²SCAN+rVV10": [-22.2, -15.5, -10.9], "optB88-vdW": [-18.9, -12.8, -8.6], "RPBE": [-12.4, -7.5, -4.0], "range": [9.8, 8.0, 6.9], "range_without_RPBE": [3.5, 2.8, 2.4]}}, "in_rev-vdW-DF2": {"bonded": "Cu to 4 Al and 1 Cu; Cl to 1 Al", "bonds_to_the_slab_Å": {"Cu1–Cu(s)": [2.4], "Cu1–Al(s)": [2.43, 2.59, 2.6, 2.66], "Cl2–Al(s)": [2.34]}, "own_bonds_Å": {"Cu1–Cl2": 2.32}, "bader_charge_e": -1.3, "bader_charges_e": {"Cu1": -0.56, "Cl2": -0.74}, "work_function_eV": {"clean": 4.06, "with_it": 4.35}, "d_band_centre_of_the_bonded_atoms_when_clean_eV": -3.8, "largest_move_of_a_slab_atom_Å": 0.33, "wavenumbers_cm-1": "73 92 102 134 168 263", "poses_and_their_eV_above_it_on_the_structures_mesh": [["Cu to 4 Al and 1 Cu; Cl to 1 Al", 0.0], ["Cu to 3 Al; Cl to 1 Al", 0.16], ["Cu to 3 Al; Cl to 1 Al", 0.24], ["Cu to 3 Al; Cl to 1 Al", 0.32]], "structure_Å": "Cu1 0.00 0.00 1.34; Cl2 -1.12 -1.62 2.57; Cu(s) -0.09 -0.18 -1.05; Al(s) 0.98 1.92 0.21; Al(s) 2.00 -1.08 0.10; Al(s) -2.10 0.92 0.11; Al(s) -1.10 -2.19 0.31"}, "doubts": ["Some of these results are doubtful; see the notes after them."], "notes_on_the_results": {"doubts": ["In DFT 2 of its 7 starts didn't stay whole, and the lowest of those became Cu* + Cl*, so this minimum may be a high and short-lived one, whose energy is no guide to how strongly the face binds it."]}, "run_times": ["a search for a fragment's poses with the learned potential PET-MAD (90 atoms): 260 s on 16 vCPUs (AMD EPYC).", "relaxations with a learned potential, and not DFT (90 atoms): 8 s on one shared H100.", "rev-vdW-DF2 relaxation of a slab, 8 runs (88 to 90 atoms): 45 to 312 s each on 16 vCPUs (AMD EPYC, Intel Xeon).", "rev-vdW-DF2 single point on a slab, with a search for lower electronic states, 3 runs (88 to 90 atoms): 23 to 256 s each on 16 vCPUs (AMD EPYC).", "r²SCAN+rVV10 single point on a slab, with a search for lower electronic states, 2 runs (88 to 90 atoms): 96 to 117 s each on 16 vCPUs (AMD EPYC).", "optB88-vdW single point on a slab, with a search for lower electronic states, 2 runs (88 to 90 atoms): 29 to 49 s each on 16 vCPUs (AMD EPYC).", "RPBE single point on a slab, with a search for lower electronic states, 2 runs (88 to 90 atoms): 28 to 37 s each on 16 vCPUs (AMD EPYC).", "rev-vdW-DF2 force constants of an adsorbate by finite differences in the DFT code (90 atoms): 275 s on 16 vCPUs (AMD EPYC)."]}